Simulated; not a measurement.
{"material": "amorphous SiO₂/largely crystalline HfO₂ with an oxide layer of 50% B and 50% Bi", "family": "dipole layers between amorphous silica and largely crystalline hafnia", "design": {"dopant": "Bi", "codopant": "B", "share": 50}, "added_cations_1e14_per_cm2": {"B": 3.63, "Bi": 3.63}, "method": "Learned potentials made this structure. NEP89 quenched the two films, and PET-MAD relaxed them, and then, with every mass set to 25 u, melted the middle of the stack at 5000 K, held it at 3200 K for 4.5 ps, cooled it to 1400 K in 9 ps and then to 100 K, and relaxed it. r²SCAN at 500 eV (PAW, Γ point, dipole correction) then relaxed it for up to 12 steps, towards 0.12 eV/Å. Atoms tagged 0 stayed where the potentials put them, and those tagged 2 moved as one body. The undoped stacks' and crystalline oxides' values were calculated beforehand in the DFT code, with the same PAW files. A threshold shift is the vacuum step of a blank, which is the same stack with a layer of HfO₂, less this stack's.", "check_against_measurements": "This method missed its check: for six elements, differences between mean shifts were 0.32 V off, where 0.25 was allowed and predicting no change gives 0.44. That supports a large change's direction, and not its size. The other quantities are unchecked. No measured shift was compared for B. No measured shift was compared for Bi.", "limits": "There is no silicon channel, gate metal or fixed charge, and the layer was put at the interface by hand. The potentials have no explicit long-range electrostatics. PET-MAD's energies favour large dipoles more than r²SCAN's do, so it probably exaggerates differences between layers. The slab's free faces can set its gap. The melt's height is fixed by an assumed volume for each oxide, which the added thickness mostly repeats.", "note": "This is one small glass. Its step scatters from glass to glass by 0.6 to 1.2 V, depending on the layer, so only the mean of many is a prediction. A state's shares are as the DFT code divides it among the atoms, and another division would give other shares.", "zero_of_the_shifts": "The blank only adds HfO₂ to HfO₂, which should shift nothing, yet its vacuum step lies 0.26 ± 0.05 V from that of the stack with no layer, for an unknown cause. So the zero of these shifts is unsure by about that much, and those from the blank were mostly more negative than the measured ones.", "threshold_shift_of_all_cells_V": {"mean": -0.601, "standard_error": 0.066, "cells": 128, "mean_from_the_stack_with_no_layer": -0.336}, "r2SCAN": {"vacuum_step_hafnia_less_silica_eV": -0.75, "slab_gap_eV": 2.604, "highest_filled_state_shares": {"O": 0.95, "Si": 0.0, "Hf": 0.04, "B": 0.0, "Bi": 0.01}, "lowest_empty_state_shares": {"O": 0.4, "Si": 0.02, "Hf": 0.02, "B": 0.0, "Bi": 0.56}, "threshold_shift_V": -0.249, "largest_force_left_eV_per_angstrom": 0.108, "dopants": {"B": {"effective_coordination_number": 3.21, "oxygen_bond_angstrom": 1.392, "share_of_its_oxygens_on_Si": 0.31, "share_of_its_oxygens_on_Hf": 0.62}, "Bi": {"effective_coordination_number": 3.36, "oxygen_bond_angstrom": 2.145, "share_of_its_oxygens_on_Si": 0.15, "share_of_its_oxygens_on_Hf": 0.77}}, "Si_O_Si_bridges": 44, "oxygens_on_one_Si": 8, "O_O_bonds": 0}, "structure_from_the_learned_potentials": {"cell_angstrom": [10.5, 10.5, 29.0], "elements": "O O Si Si Si Si O Si O O O Si O O O O O O O O Si Si Si Si O O O O O O O Si O O O O O O Si O Si O O O Si Si Si Si O O Si Si Si O O O Si O O O O O O Si Si Si O O O O O O Hf O O O Hf O Hf O O Hf Hf O Hf O O O O Hf O Hf Hf O O O O O O O O O O O O O O O O Hf O O Hf Hf O Hf O O O O Hf Hf Hf O Hf Hf Hf Hf O O O O O O Hf O O O O Hf Hf O O Hf B Bi O O O O B Bi O O O O O Bi B O Bi O B O", "tags": "01000011111001110101001001000010001001101101101111101111101100010011000011211122222122212221112211222121211111121222211212121221121122211211212111111111111111111111", "positions_angstrom": [[1.488, 1.186, 6.876], [3.514, 1.418, 9.788], [5.208, 3.607, 6.22], [2.001, 6.512, 8.441], [0.108, 1.765, 7.571], [2.524, 10.424, 6.65], [9.744, 2.167, 14.321], [8.878, 1.872, 12.978], [3.387, 3.512, 11.215], [5.511, 9.803, 12.687], [7.708, 2.975, 12.498], [10.142, 4.735, 7.87], [2.964, 9.984, 8.169], [8.769, 7.366, 9.623], [4.682, 9.637, 10.12], [1.019, 10.441, 11.205], [0.076, 7.246, 5.077], [9.355, 10.136, 15.354], [6.92, 10.474, 6.089], [6.911, 8.621, 10.773], [5.449, 0.636, 6.423], [6.545, 5.991, 6.362], [4.254, 4.822, 11.406], [3.738, 6.014, 6.085], [5.057, 3.62, 7.837], [6.565, 3.791, 9.979], [7.717, 6.801, 5.606], [5.443, 2.107, 5.743], [2.614, 6.814, 5.252], [1.752, 9.341, 5.718], [2.34, 7.124, 9.902], [5.653, 4.68, 8.9], [9.348, 0.839, 7.061], [1.266, 7.563, 7.445], [9.151, 10.007, 10.379], [9.539, 5.99, 7.05], [3.376, 6.123, 7.67], [4.363, 7.769, 11.645], [9.078, 5.975, 10.403], [9.103, 8.836, 6.191], [5.441, 8.951, 11.336], [0.131, 1.514, 9.177], [10.342, 3.314, 7.09], [9.768, 1.806, 11.605], [7.011, 4.102, 11.55], [9.23, 7.217, 6.006], [3.544, 1.932, 11.311], [8.648, 9.518, 13.983], [4.615, 5.411, 9.933], [9.293, 4.777, 9.295], [10.244, 0.688, 10.537], [4.172, 0.146, 9.048], [2.84, 7.269, 11.433], [7.946, 5.424, 11.421], [10.296, 6.428, 11.394], [1.676, 7.916, 12.341], [0.147, 7.372, 12.684], [7.96, 9.428, 8.286], [2.356, 1.508, 12.293], [8.203, 0.372, 13.163], [6.523, 4.466, 5.794], [3.907, 4.44, 5.657], [3.986, 0.092, 5.903], [8.181, 8.869, 9.774], [1.427, 7.761, 5.828], [8.323, 10.082, 6.859], [5.598, 4.583, 12.267], [3.096, 5.767, 12.143], [5.176, 6.732, 5.895], [1.083, 5.178, 8.481], [6.45, 5.825, 8.012], [5.37, 0.556, 8.042], [7.586, 9.615, 19.52], [9.609, 2.7, 19.938], [7.523, 4.245, 22.101], [1.027, 0.126, 13.614], [3.898, 0.344, 16.034], [9.481, 5.608, 20.247], [7.524, 8.026, 23.48], [0.528, 6.779, 21.899], [4.024, 4.251, 22.111], [5.774, 5.361, 22.384], [4.022, 8.029, 23.486], [6.218, 8.062, 19.504], [5.774, 0.117, 22.393], [0.524, 4.25, 22.11], [9.273, 1.48, 23.873], [2.225, 2.081, 15.841], [2.273, 1.485, 23.88], [4.023, 2.781, 23.504], [5.774, 1.482, 23.87], [0.462, 7.482, 19.807], [7.553, 6.364, 19.626], [10.123, 1.097, 17.402], [2.274, 9.177, 23.917], [2.274, 3.929, 23.923], [3.415, 9.25, 18.721], [7.483, 2.685, 16.316], [9.27, 3.925, 23.922], [0.526, 9.504, 22.1], [4.016, 1.532, 21.917], [2.03, 9.906, 16.174], [2.272, 6.734, 23.864], [7.515, 9.447, 17.459], [7.522, 1.527, 21.915], [5.707, 5.743, 20.303], [6.016, 0.972, 16.211], [1.687, 2.618, 19.132], [7.799, 6.574, 17.626], [4.315, 7.353, 19.82], [7.405, 8.659, 14.52], [4.012, 6.78, 21.9], [8.16, 0.762, 16.751], [0.526, 8.027, 23.485], [5.776, 9.173, 23.912], [2.274, 0.123, 22.398], [7.524, 9.5, 22.094], [2.331, 8.222, 20.435], [8.906, 8.052, 19.731], [4.022, 9.504, 22.101], [0.666, 0.816, 15.444], [0.523, 2.78, 23.505], [4.29, 1.19, 19.798], [9.275, 6.73, 23.852], [0.345, 1.03, 19.433], [9.274, 5.361, 22.384], [2.273, 5.367, 22.389], [2.697, 7.962, 17.037], [5.799, 0.024, 20.288], [5.777, 3.927, 23.923], [7.601, 1.148, 18.663], [0.888, 9.51, 19.11], [5.772, 6.733, 23.851], [0.525, 1.532, 21.918], [7.524, 2.778, 23.501], [1.876, 5.509, 20.216], [9.227, 0.106, 20.325], [9.272, 9.17, 23.91], [5.484, 2.727, 19.877], [7.499, 2.662, 19.927], [9.275, 0.117, 22.393], [2.378, 0.286, 20.277], [7.522, 6.774, 21.897], [0.473, 4.216, 19.573], [1.455, 0.489, 12.404], [6.465, 7.947, 16.287], [3.933, 6.703, 18.052], [2.772, 6.738, 15.415], [0.28, 6.371, 13.962], [9.601, 8.544, 13.05], [4.92, 0.501, 12.998], [1.985, 5.291, 14.314], [1.123, 7.188, 17.983], [0.017, 4.499, 17.683], [4.932, 1.478, 12.007], [7.665, 4.297, 18.8], [4.52, 9.0, 16.28], [3.152, 3.331, 17.302], [2.278, 9.418, 19.603], [4.273, 0.677, 14.146], [8.602, 4.712, 16.863], [5.096, 3.233, 16.232], [6.118, 2.361, 16.243], [3.844, 1.405, 17.855]]}, "structure_after_r2SCAN": {"cell_angstrom": [10.5, 10.5, 29.0], "elements": "O O Si Si Si Si O Si O O O Si O O O O O O O O Si Si Si Si O O O O O O O Si O O O O O O Si O Si O O O Si Si Si Si O O Si Si Si O O O Si O O O O O O Si Si Si O O O O O O Hf O O O Hf O Hf O O Hf Hf O Hf O O O O Hf O Hf Hf O O O O O O O O O O O O O O O O Hf O O Hf Hf O Hf O O O O Hf Hf Hf O Hf Hf Hf Hf O O O O O O Hf O O O O Hf Hf O O Hf B Bi O O O O B Bi O O O O O Bi B O Bi O B O", "tags": "01000011111001110101001001000010001001101101101111101111101100010011000011211122222122212221112211222121211111121222211212121221121122211211212111111111111111111111", "positions_angstrom": [[1.488, 1.186, 6.876], [3.541, 1.451, 9.739], [5.208, 3.607, 6.22], [2.001, 6.512, 8.441], [0.108, 1.765, 7.571], [2.524, 10.424, 6.65], [9.762, 2.099, 14.248], [8.906, 1.814, 12.902], [3.447, 3.51, 11.231], [5.566, 9.786, 12.64], [7.762, 2.94, 12.424], [10.142, 4.735, 7.87], [2.964, 9.984, 8.169], [8.787, 7.336, 9.587], [4.673, 9.631, 10.119], [1.135, 10.421, 11.058], [0.076, 7.246, 5.077], [9.42, 10.021, 15.174], [6.92, 10.474, 6.089], [6.942, 8.612, 10.726], [5.449, 0.636, 6.423], [6.545, 5.991, 6.362], [4.308, 4.819, 11.414], [3.738, 6.014, 6.085], [5.057, 3.62, 7.837], [6.589, 3.798, 9.959], [7.717, 6.801, 5.606], [5.443, 2.107, 5.743], [2.614, 6.814, 5.252], [1.752, 9.341, 5.718], [2.381, 7.109, 9.891], [5.653, 4.68, 8.9], [9.348, 0.839, 7.061], [1.266, 7.563, 7.445], [9.23, 9.956, 10.335], [9.539, 5.99, 7.05], [3.376, 6.123, 7.67], [4.425, 7.726, 11.613], [9.112, 5.952, 10.37], [9.103, 8.836, 6.191], [5.477, 8.928, 11.298], [0.145, 1.528, 9.159], [10.342, 3.314, 7.09], [9.837, 1.743, 11.566], [7.058, 4.093, 11.523], [9.23, 7.217, 6.006], [3.611, 1.932, 11.268], [8.695, 9.44, 13.816], [4.633, 5.411, 9.937], [9.283, 4.745, 9.273], [10.308, 0.644, 10.484], [4.172, 0.146, 9.048], [2.897, 7.239, 11.417], [7.999, 5.416, 11.418], [10.388, 6.376, 11.286], [1.728, 7.894, 12.302], [0.202, 7.33, 12.58], [7.96, 9.428, 8.286], [2.424, 1.472, 12.224], [8.213, 0.324, 13.057], [6.523, 4.466, 5.794], [3.907, 4.44, 5.657], [3.986, 0.092, 5.903], [8.223, 8.845, 9.751], [1.427, 7.761, 5.828], [8.323, 10.082, 6.859], [5.661, 4.587, 12.262], [3.136, 5.746, 12.138], [5.176, 6.732, 5.895], [1.083, 5.178, 8.481], [6.45, 5.825, 8.012], [5.37, 0.556, 8.042], [7.656, 9.535, 19.22], [9.699, 2.644, 19.648], [7.599, 4.156, 21.778], [1.054, 0.045, 13.458], [3.956, 0.238, 15.864], [9.56, 5.529, 19.916], [7.6, 7.936, 23.157], [0.604, 6.69, 21.576], [4.099, 4.161, 21.788], [5.85, 5.272, 22.062], [4.097, 7.939, 23.163], [6.298, 7.969, 19.14], [5.85, 0.028, 22.07], [0.599, 4.16, 21.788], [9.349, 1.39, 23.55], [2.244, 2.042, 15.636], [2.348, 1.395, 23.557], [4.099, 2.691, 23.181], [5.849, 1.392, 23.548], [0.54, 7.432, 19.504], [7.641, 6.279, 19.29], [10.177, 1.029, 17.175], [2.349, 9.088, 23.594], [2.349, 3.84, 23.601], [3.485, 9.184, 18.376], [7.515, 2.626, 16.024], [9.346, 3.836, 23.599], [0.602, 9.414, 21.778], [4.092, 1.442, 21.594], [2.075, 9.817, 15.959], [2.348, 6.645, 23.541], [7.54, 9.387, 17.165], [7.598, 1.438, 21.592], [5.785, 5.662, 19.972], [6.064, 0.893, 15.964], [1.771, 2.555, 18.846], [7.919, 6.5, 17.292], [4.396, 7.266, 19.511], [7.469, 8.526, 14.288], [4.087, 6.69, 21.577], [8.197, 0.712, 16.489], [0.601, 7.938, 23.162], [5.851, 9.084, 23.589], [2.349, 0.034, 22.075], [7.599, 9.41, 21.771], [2.422, 8.156, 20.113], [8.972, 7.974, 19.414], [4.098, 9.415, 21.778], [0.728, 0.74, 15.304], [0.599, 2.691, 23.182], [4.381, 1.127, 19.521], [9.35, 6.64, 23.529], [0.436, 0.96, 19.169], [9.349, 5.271, 22.061], [2.349, 5.278, 22.066], [2.735, 7.844, 16.748], [5.858, -0.078, 19.971], [5.852, 3.837, 23.6], [7.672, 1.086, 18.385], [0.971, 9.44, 18.786], [5.847, 6.643, 23.528], [0.601, 1.442, 21.595], [7.599, 2.689, 23.178], [1.958, 5.417, 19.895], [9.306, 0.03, 20.012], [9.348, 9.081, 23.587], [5.59, 2.646, 19.614], [7.595, 2.609, 19.638], [9.351, 0.028, 22.071], [2.465, 0.201, 19.963], [7.598, 6.684, 21.574], [0.542, 4.158, 19.226], [1.533, 0.44, 12.288], [6.509, 7.842, 16.044], [3.987, 6.611, 17.756], [2.822, 6.563, 15.164], [0.262, 6.324, 13.856], [9.651, 8.512, 12.853], [4.978, 0.494, 12.9], [1.894, 5.12, 14.177], [1.16, 7.074, 17.681], [0.1, 4.388, 17.318], [5.024, 1.457, 11.897], [7.751, 4.222, 18.46], [4.556, 8.878, 15.949], [3.231, 3.296, 17.045], [2.357, 9.35, 19.274], [4.277, 0.702, 14.006], [8.677, 4.635, 16.506], [5.136, 3.164, 15.927], [6.155, 2.29, 15.961], [3.927, 1.382, 17.601]]}, "run_times": ["melt and quench of 2 cells with the learned potential PET-MAD, 64 runs (164 atoms): 2,165 to 8,249 s each on 4 vCPUs (AMD EPYC, Intel Xeon).", "r²SCAN relaxation, 128 runs (164 atoms): 113 to 926 s each on 16 vCPUs (AMD EPYC, Intel Xeon).", "HSE06 single point, 4 runs (164 atoms): 850 to 1,168 s each on 16 vCPUs (Intel Xeon)."]}